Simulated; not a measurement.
{"material": "amorphous Zn₅₂Ga₂₈Sn₁₁Al₉ oxide", "family": "amorphous oxide semiconductors", "design": {"base": "Zn", "second": "Al", "second_percent": 9, "third": "Ga", "third_percent": 28, "fourth": "Sn", "fourth_percent": 11}, "nominal_atomic_percent": {"Al": 3.92, "Ga": 12.2, "O": 56.43, "Sn": 4.79, "Zn": 22.66}, "method": "One cell of this glass, which learned potentials quenched from the melt and DFT then relaxed. One cell's values scatter about the glass's. Springs kept the hot anions from pairing. So fast a quench leaves more disorder than a real glass has, and the composition may really crystallise or unmix. VASP then calculated the cells in r²SCAN+rVV10 at one k-point, without spin. A cell counts as relaxed if no force is over 0.15 eV/Å. A learned potential proposes how the ions follow a strain or a field, and directions in which it slides are pinned. That can leave one cell's modulus a fifth too high. The moduli are Voigt's averages, an upper bound. Neighbours are counted within 1.32 times the cation's usual distance to its three nearest anions, and their means are over the cations. The mean bond length averages each kind of bond's median. The formation energy is from the elements' crystals and molecules, whose runs had their own cutoff and k-meshes, with no correction. The electrons' responses are plain r²SCAN's. ε∞ is from our DFT code, by perturbation theory on a 3×3×3 mesh, with the cells as VASP had relaxed them. The ions' part of κ is VASP's, with Born charges from a finite field at one k-point. The spectrum is VASP's, of independent electrons on a 3×3×3 mesh, with the empty bands raised by HSE06's shift. Tauc's line is fitted where α is 30,000 to 200,000 per cm, and no gap is given where it ends well below the cells' lowest transitions. The index is at 633 nm, from our DFT code's ε∞, with that spectrum's dispersion.", "check_against_measurements": {"summary": "Against measurements on dense films and bulk glasses of oxides and oxynitrides, this method's mean error, and its root-mean-square error in a change, were: density 1% low and 5% (45 cases); Young's modulus 18% low and 21% (29 cases); index 1% high and 3% (34 cases); dielectric constant κ 3% low and 37% (76 cases); Tauc gap 13% low and 23% (31 cases, and 1 with no value). Over amorphous materials of all sorts, they were 1% high and 2% for 50 bond lengths, and 1% high and 13% for 53 coordination numbers. No formation energy or thermal conductivity was compared. Those cases had ε∞ from VASP's finite field at one k-point, so the index and κ with our DFT code's ε∞ haven't been compared with measurements.", "properties": {"density": {"bar": "met", "least_change_taken_as_resolved": "12%"}, "Young's modulus": {"bar": "missed, with an error in a change of 21% (23% among films), against a bar of 11% and 64% for predicting no change", "least_change_taken_as_resolved": "26%"}, "refractive index": {"bar": "missed, with an error in a change of 4.1% among films, against a bar of 3.5% and 19% for predicting no change", "least_change_taken_as_resolved": "7%"}, "dielectric constant κ": {"bar": "missed, with an error in a change of 37% (45% among films), against a bar of 15% and 90% for predicting no change", "least_change_taken_as_resolved": "57%"}, "mean bond length": {"bar": "missed, with an error in a change of 2.7% among films, against a bar of 2% and 22% for predicting no change", "least_change_taken_as_resolved": "4%"}, "mean coordination number": {"bar": "missed, with an error in a change of 13% (15% among films), against a bar of 10% and 69% for predicting no change", "least_change_taken_as_resolved": "17%"}}}, "atoms_in_the_cell": {"Al": 4, "Ga": 12, "O": 57, "Sn": 5, "Zn": 23}, "density_g_per_cm3": 5.248, "youngs_modulus_gpa": 106.176, "mean_coordination": 4.432, "mean_bond_length_angstrom": 1.946, "formation_energy_ev_per_atom": -1.894, "static_dielectric_constant": 11.815, "refractive_index": 1.959, "bulk_modulus_gpa": 100.667, "shear_modulus_gpa": 40.09, "electronic_dielectric_constant": 3.696, "hse06_gap_between_levels_at_gamma_ev": 2.976, "failures": [], "structure_from_the_learned_potential": {"cubic_cell_side_angstrom": 10.811, "positions_angstrom": {"Al": [[3.147, 7.547, 8.459], [9.23, 0.16, 1.094], [2.012, 7.978, 5.364], [7.184, 9.197, 4.653]], "Ga": [[4.029, 5.776, 0.705], [8.252, 2.351, 10.065], [8.044, 3.944, 4.015], [5.846, 7.328, 9.777], [2.903, 4.978, 5.294], [9.441, 10.477, 8.872], [6.197, 1.442, 1.408], [1.697, 2.463, 3.45], [9.478, 0.918, 4.059], [10.275, 4.749, 6.082], [2.988, 0.543, 1.236], [5.452, 4.096, 6.341]], "O": [[9.882, 3.005, 6.674], [4.079, 10.601, 8.26], [0.23, 0.512, 8.397], [2.939, 3.541, 4.176], [6.474, 4.123, 7.913], [6.183, 8.441, 3.427], [0.543, 7.735, 1.73], [2.079, 0.281, 6.238], [3.79, 4.789, 6.934], [6.671, 8.954, 6.311], [9.671, 1.715, 0.294], [7.586, 0.137, 4.378], [4.917, 7.735, 8.279], [10.532, 6.818, 9.982], [8.184, 7.47, 1.609], [5.77, 2.173, 3.057], [2.753, 1.033, 2.978], [4.832, 10.589, 5.164], [8.756, 2.445, 3.18], [9.114, 4.691, 0.955], [7.559, 7.084, 9.118], [2.344, 6.504, 4.464], [8.816, 3.793, 9.12], [5.708, 8.829, 0.099], [5.828, 5.713, 10.779], [7.15, 5.311, 3.09], [2.074, 5.596, 0.924], [1.889, 9.168, 4.112], [9.414, 5.119, 4.501], [9.468, 8.925, 7.846], [1.988, 2.362, 7.708], [0.467, 7.848, 6.176], [0.343, 1.953, 4.505], [7.182, 3.086, 5.46], [2.464, 9.626, 1.152], [5.008, 5.062, 4.731], [7.489, 0.104, 1.396], [9.849, 0.226, 5.779], [0.875, 3.807, 9.749], [1.884, 6.251, 8.314], [1.267, 4.607, 6.266], [4.752, 0.556, 0.703], [1.619, 8.604, 8.964], [9.612, 5.931, 7.375], [0.968, 3.241, 1.971], [6.623, 2.643, 0.038], [3.572, 4.1, 9.676], [3.083, 8.315, 6.711], [4.923, 2.296, 6.221], [10.15, 10.736, 2.575], [3.494, 7.254, 10.33], [4.142, 6.877, 2.218], [2.194, 1.651, 0.025], [8.182, 1.057, 8.675], [4.123, 3.961, 1.388], [8.725, 8.341, 4.54], [9.549, 9.804, 10.622]], "Sn": [[6.055, 1.334, 4.859], [0.105, 7.364, 8.086], [2.219, 4.298, 8.132], [0.463, 1.526, 6.502], [2.299, 3.624, 0.49]], "Zn": [[5.521, 3.911, 9.734], [4.828, 9.267, 6.798], [7.969, 5.371, 8.378], [4.627, 3.768, 3.223], [3.03, 10.638, 4.504], [8.106, 2.712, 7.36], [9.957, 9.148, 5.735], [10.124, 4.911, 10.178], [1.534, 7.453, 0.006], [3.589, 1.351, 7.145], [4.917, 10.334, 9.897], [8.691, 6.761, 3.473], [7.474, 5.617, 1.136], [5.567, 6.589, 3.58], [9.882, 3.203, 1.8], [3.997, 8.509, 1.174], [0.585, 1.82, 9.753], [9.689, 7.913, 0.551], [6.927, 8.986, 1.686], [2.066, 10.105, 7.916], [0.905, 9.483, 2.498], [7.673, 8.143, 7.588], [1.915, 6.581, 2.622]]}}, "structure_relaxed_by_dft": {"cubic_cell_side_angstrom": 10.775, "positions_angstrom": {"Al": [[3.151, 7.513, 8.41], [9.216, 0.173, 1.088], [1.999, 7.91, 5.322], [7.171, 9.172, 4.62]], "Ga": [[4.016, 5.762, 0.695], [8.225, 2.338, 10.04], [7.988, 3.936, 3.966], [5.82, 7.303, 9.75], [2.913, 4.945, 5.281], [9.387, 10.43, 8.825], [6.167, 1.445, 1.418], [1.719, 2.453, 3.468], [9.437, 0.928, 4.045], [10.222, 4.74, 6.046], [2.95, 0.504, 1.213], [5.455, 4.088, 6.34]], "O": [[9.82, 3.005, 6.675], [4.054, 10.54, 8.222], [0.208, 0.512, 8.356], [3.016, 3.45, 4.228], [6.485, 4.103, 7.914], [6.129, 8.461, 3.402], [0.483, 7.688, 1.736], [2.056, 0.291, 6.2], [3.786, 4.762, 6.944], [6.667, 8.902, 6.273], [9.664, 1.724, 0.299], [7.564, 0.15, 4.384], [4.931, 7.675, 8.208], [10.507, 6.817, 9.942], [8.127, 7.439, 1.601], [5.731, 2.165, 3.067], [2.694, 0.975, 2.959], [4.812, 10.549, 5.136], [8.702, 2.432, 3.135], [9.157, 4.771, 1.054], [7.566, 7.081, 9.14], [2.301, 6.434, 4.413], [8.825, 3.801, 9.155], [5.703, 8.82, 0.095], [5.817, 5.673, 10.732], [7.047, 5.254, 3.037], [2.059, 5.597, 0.878], [1.886, 9.102, 4.079], [9.37, 5.115, 4.446], [9.438, 8.88, 7.8], [1.971, 2.35, 7.692], [0.458, 7.789, 6.133], [0.314, 2.009, 4.499], [7.148, 3.096, 5.437], [2.431, 9.533, 1.102], [4.998, 5.095, 4.754], [7.481, 0.122, 1.389], [9.818, 0.226, 5.763], [0.877, 3.794, 9.725], [1.875, 6.228, 8.281], [1.258, 4.572, 6.24], [4.728, 0.539, 0.71], [1.622, 8.572, 8.92], [9.542, 5.929, 7.332], [1.002, 3.277, 2.002], [6.604, 2.662, 0.064], [3.57, 4.075, 9.644], [3.074, 8.249, 6.66], [4.959, 2.266, 6.282], [10.127, 10.706, 2.566], [3.526, 7.241, 10.268], [4.138, 6.851, 2.212], [2.161, 1.64, 0.027], [8.111, 1.048, 8.643], [4.106, 3.948, 1.399], [8.71, 8.329, 4.466], [9.529, 9.778, 10.585]], "Sn": [[6.026, 1.332, 4.859], [0.101, 7.334, 8.048], [2.203, 4.279, 8.114], [0.445, 1.541, 6.482], [2.299, 3.611, 0.489]], "Zn": [[5.508, 3.885, 9.701], [4.818, 9.208, 6.745], [7.961, 5.358, 8.42], [4.676, 3.823, 3.215], [3.011, 10.578, 4.491], [8.044, 2.705, 7.344], [9.925, 9.11, 5.699], [10.133, 4.925, 10.208], [1.544, 7.523, 0.009], [3.565, 1.346, 7.125], [4.907, 10.305, 9.849], [8.714, 6.734, 3.405], [7.44, 5.577, 1.11], [5.559, 6.602, 3.567], [9.881, 3.211, 1.816], [4.026, 8.49, 1.203], [0.563, 1.812, 9.717], [9.615, 7.875, 0.523], [6.92, 8.981, 1.673], [2.032, 10.085, 7.883], [0.873, 9.432, 2.497], [7.645, 8.074, 7.56], [1.834, 6.51, 2.586]]}}, "run_times": ["r²SCAN response to a field in our DFT code, 4 runs (96 to 101 atoms): 25 to 32 s each on one H100."]}